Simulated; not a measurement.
{"formula": "VO", "space_group": "Pmmn", "property": "relaxed structure and ground state", "method": {"name": "r²SCAN+D4", "program": "dft", "in_general": "The crystal is relaxed with density functional theory in a plane-wave PAW code, using r²SCAN+D4, with spin. That is r²SCAN, a meta-GGA functional, with the D4 correction for dispersion forces. DFT starts from a learned potential's guess (PET-MAD or PET-OMat) where that lies near the starting structure, and from the starting structure too where the guess goes far. A few collinear magnetic orders are tried wherever a moment survives, and the relaxation keeps the starting symmetry unless such an order lowers it. All this is at 0 K, for perfectly ordered crystals, without zero-point energy, spin–orbit coupling or a Hubbard U. D4 adds an attraction between pairs of atoms, whose strength goes by their elements, their numbers of neighbours and their estimated charges, and a term for triples. For many elements the pairs' strength can change abruptly with the number of neighbours, which put steps of up to 40 meV per atom in the energies of their measured crystals as we scaled the cells. Such steps turned up with Be, Na, Mg, K, Ca, Cr, Mn, Fe, Co, Ni, Rb, Sr, Tc, Ru, Pd, In, Sn, Cs, Ba, Eu, Re, Os, Tl and Pb, though seldom with some of them. Smaller ones, of up to about 7 meV per atom, also turned up with some of the other elements, most often Mo and W.", "caveats": ["Real VO has many of both its V and its O sites empty. This is the ideal structure, with none empty."]}, "values": {"volume_Å3_per_atom": 9.63, "density_g_per_cm3": 5.77, "formation_energy_eV_per_atom": -2.275, "band_gap_eV": 1.56, "least_direct_gap_eV": 1.9, "magnetic_order": "antiferromagnetic", "net_spin_moment_μB_per_formula_unit": 0.0, "largest_atomic_spin_moment_μB": 2.03}, "structure": {"origin_choice": 2, "cell": {"a": 3.144, "b": 4.23, "c": 2.897}, "sites": [["V", "2a", 0.25, 0.25, 0.2038], ["O", "2b", 0.25, 0.75, 0.2915]], "relaxed_in": "r²SCAN+D4", "starting_structure": "a calculated one from the Materials Project", "before_relaxation": {"space_group": "Fm-3m", "cell": {"a": 4.419}, "sites": [["V", "4a", 0, 0, 0], ["O", "4b", 0.5, 0.5, 0.5]]}}, "notes_on_the_results": {"notes": ["Relaxed VO: space group Pmmn, 4 atoms in the primitive cell, 9.63 Å³ per atom, 5.77 g/cm³", "The crystal began in space group Fm-3m with 2 atoms in the primitive cell, and lost some of that symmetry.", "Neighbours: V has 6 O (4 at 2.13 and 2 at 2.15 Å) [VO₆ octahedron, angles 85 to 95°]. O has 6 V (4 at 2.13 and 2 at 2.15 Å). The shortest V–V distance is 2.89 Å.", "Formation energy: −2.275 eV per atom, from bcc V (space group Im-3m) and O₂ molecules.", "Magnetism: antiferromagnetic, with no net moment. Spins are opposed in all of the V–V pairs at 2.89 Å and in none at 3.14 Å. The spins form (001) layers 1.2 to 1.7 Å apart, two up and two down. In the usual cubic axes of the undistorted crystal, they are (110) layers. The pairs that O bridges at over 140° are V–O–V at 4.23 Å (166°), all parallel; and V–O–V at 4.28 Å (179°), all opposed. The moments within atomic spheres, whose radii are about 0.4 of each atom's shortest bond and so grow with it, are V ±2.03 μB.", "This is the lowest state found from nine collinear starts. On the structure relaxed from parallel spins, rougher runs with fewer k-points give the states these energies in meV per V, by the share of V–V pairs that are opposed: 2/3 at 3.08 Å and 1/3 at 4.35 Å, −391; 2/3 at 3.08 Å and none at 4.35 Å, −360; 7/12 at 3.08 Å and half at 4.35 Å, −349; this order (half at 3.08 Å and 2/3 at 4.35 Å), −327; half at 3.08 Å and all at 4.35 Å, −322; parallel, 0. With each relaxed and with the full k-points, this state lies 468 meV per V below parallel spins. The order that is lowest in the list was relaxed too, and ended clearly higher. The list leaves out further states, from −220 up. In the list, the state at 0 is a metal.", "Band gap (r²SCAN+D4): 1.56 eV, indirect. The least direct gap is 1.90 eV. That is in the zone of the magnetic cell, which is twice as large as the crystal's primitive cell and folds its bands."]}, "run_times": {"this_calculation": ["The learned potential PET-OMat, first guess at the structure, which DFT may not use (2 atoms): 6 s on 4 vCPUs (AMD EPYC).", "r²SCAN+D4 single point, 14 runs: from 1 s (2 atoms, 10×10×10 k-mesh, light settings) to 35 s (8 atoms, 256 k-points, spin-polarised, light settings) on 4 vCPUs (Intel Xeon), summing to 2.9 min.", "r²SCAN+D4 relaxation, 7 runs (spin-polarised): from 3 s (4 atoms, 196 k-points, 2 steps) to 67 s (8 atoms, 108 k-points, 9 steps) on 4 vCPUs (Intel Xeon), summing to 2.6 min.", "r²SCAN+D4 relaxation, 3 runs (8 atoms, spin-polarised): from 6 s (128 k-points, 2 steps) to 12 s (432 k-points, 8 steps) on 16 vCPUs, summing to 28 s.", "r²SCAN+D4 single point with band energies (8 atoms, 490 k-points, bands at 151 k-points, spin-polarised): 11 s on 16 vCPUs (AMD EPYC).", "r²SCAN+D4 single point with band energies, 2 runs (8 atoms, 490 k-points, spin-polarised): 20 s (bands at 17 k-points) and 21 s (bands at 45 k-points) on 4 vCPUs (Intel Xeon).", "Together these used 36 vCPU-minutes."]}}